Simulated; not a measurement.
{"material": "Pm-3m SmRh(100) on Pm-3m YMg(100)", "family": "joints between two conductors", "design": {"substrate": "YMg", "film": "SmRh", "fit": 1}, "method": "One abrupt interface between two stoichiometric slabs in vacuum, at 0 K, with the film strained to the substrate. Indices are on the axes of each space group's standard setting. Each crystal was relaxed beforehand in r²SCAN+rVV10 in VASP. The learned potential PET-MAD ranked its faces and endings, and with D3 chose the arrangement, and but for magnetic metals and some other magnets set the film's thinning and inner displacements and each slab's far face, which DFT holds as they are. r²SCAN+rVV10 in our DFT code (PAW, 480 eV, dipole correction) relaxed up to 6 Å on each side of the interface, and the same atoms of each slab alone, for up to three pairs of endings. The values are those of the pair with the highest work of separation less the cost of its two cuts, which is the potential's less what the bare slabs gain in DFT.", "check_against_measurements": {"summary": "The works were compared with published values for 30 pairs. The 6 pairs of solid elements, whose values rest on estimated surface energies, were 0.27 J/m² off (root mean square), but the 24 of a metal on a carbide, nitride or boride, mostly measured as liquid drops and then raised by 28% (the median by which the solid metals' calculated surface energies exceed their liquids' measured surface tensions), were 1.3 J/m² too high on average, and their differences hardly beat predicting none (1.15 against 1.26 J/m²). The work functions of 41 faces, nearly all of elements, were 0.31 eV off, and 0.11 eV too low on average. Works between other compounds, and the distance, are unchecked. About a fifth of the library was added after this comparison: most of its magnets, ordered alloys and semimetals, every crystal of over 24 atoms, and those with Pr, Nd or a noble gas.", "properties": {"work of separation": {"bar": "missed, with an error in a change of 1.18 J/m², against a bar of 0.45 and 1.44 for predicting no change", "least_change_taken_as_resolved": "1.45 J/m²"}, "contact potential": {"bar": "missed, with an error in a change of 0.41 eV, against a bar of 0.30 and 0.82 for predicting no change", "least_change_taken_as_resolved": "0.45 eV"}}}, "known_limit": "Where our DFT code holds a lanthanide's 4f shell in the core, it uses pslibrary's PAW files with an added f projector. That projector was set by agreement with VASP, so a repeat in VASP isn't wholly independent.", "warnings": ["The 4f electrons of Sm are held in the core, as for a trivalent atom, by pslibrary's PAW files with an added f projector that was set by agreement with VASP.", "Nothing tests how far the two crystals would react in time, or whether this interface could be grown. Other faces, endings or oxygen contents can give very different values."], "substrate": {"formula": "YMg", "space_group": "Pm-3m", "lattice_lengths_A": [3.802, 3.802, 3.802], "face": "(100)", "cells_in_the_ending": 1, "outer_planes_before_relaxing": "Y, Mg at 1.9 Å", "on_the_relaxed_bare_face": "each element's outermost atom lies at a depth of 0.0 Å for Y and 1.8 Å for Mg", "bare_work_function_eV": 3.03}, "film": {"formula": "SmRh", "space_group": "Pm-3m", "lattice_lengths_A": [3.468, 3.468, 3.468], "face": "(100)", "cells_in_the_ending": 1, "outer_planes_before_relaxing": "Rh, Sm at 1.7 Å", "on_the_relaxed_bare_face": "each element's outermost atom lies at a depth of 0.0 Å for Rh and 1.3 Å for Sm", "note": "The lattice lengths are the unstrained crystal's, and the bare levels the strained film's.", "bare_work_function_eV": 4.24}, "fit": "5 cells of SmRh(100) on 4 of YMg(100), with [02-1] along [010], in 57.8 Å² and 72 atoms; the film is strained by −1.9% and −1.9% in the plane and +1.9% along its normal", "values": {"work_of_separation_J_per_m2": 4.09, "shortest_distance_across_A": 2.63, "contact_potential_eV": 1.2}, "standard_errors": {}, "definitions": {"work_of_separation_J_per_m2": "The energy to part the interface into two relaxed slabs, with the film still strained.", "shortest_distance_across_A": "The shortest distance between an atom of the substrate and one of the film.", "contact_potential_eV": "The film's work function less the substrate's, on the bare faces that join."}, "search": ["the learned potential PET-MAD, with D3's dispersion, relaxed 32 placings of 4 pairs of endings, and has a work of separation of 4.00 J/m² for this one", "YMg ends, before relaxing and in one cell of its face, in Y, Mg at 1.9 Å", "SmRh ends, before relaxing and in one cell of its face, in Rh, Sm at 1.7 Å", "the potential has no spin, and was given Y in place of Sm"], "other_endings": ["in the same DFT with YMg ending in Mg, Y at 1.9 Å, which ranks 0.58 J/m² behind: contact potential +0.65 eV and work of separation 3.50 J/m², with a bare work function of 3.59 eV for YMg and Rh–Mg nearest across (its joined cell's furthest atom, of Y, moved 0.94 Å)"], "bonding": "shortest distance across 2.63 Å (Rh–Y, the film's atom first); contacts within 1.17 times their covalent radii and 0.7 Å of both atoms' shortest: Rh–Y 27.7 per nm² at 2.63–3.25 Å", "structure": {"cell_A": [[7.605, 0.0, 0.0], [0.0, 7.605, 0.0], [0.0, 0.0, 40.32]], "symbols": "Mg Y Mg Y Mg Y Mg Y Mg Y Mg Y Mg Y Mg Y Mg Y Mg Y Mg Y Mg Y Mg Y Mg Y Mg Y Mg Y Sm Rh Sm Rh Sm Rh Sm Rh Sm Rh Sm Rh Sm Rh Sm Rh Sm Rh Sm Rh Sm Rh Sm Rh Sm Rh Sm Rh Sm Rh Sm Rh Sm Rh Sm Rh Sm Rh Sm Rh", "substrate_atoms": 32, "positions_from_the_learned_potential_A": [[1.9, 1.9, 6.59], [7.6, 7.6, 8.53], [1.9, 1.9, 10.44], [0.0, 0.0, 12.31], [1.9, 1.9, 14.22], [7.6, 0.01, 16.1], [1.91, 1.89, 18.08], [0.56, 7.25, 20.23], [1.9, 5.7, 6.59], [7.6, 3.8, 8.53], [1.9, 5.7, 10.44], [0.0, 3.8, 12.31], [1.9, 5.7, 14.22], [0.01, 3.8, 16.09], [1.9, 5.71, 17.82], [7.26, 3.23, 20.22], [5.7, 1.9, 6.59], [3.8, 7.6, 8.53], [5.7, 1.9, 10.44], [3.8, 0.0, 12.31], [5.7, 1.9, 14.22], [3.8, 7.6, 16.09], [5.7, 1.91, 17.81], [4.16, 0.54, 20.22], [5.7, 5.7, 6.59], [3.8, 3.8, 8.53], [5.7, 5.7, 10.44], [3.8, 3.8, 12.31], [5.7, 5.7, 14.22], [3.8, 3.8, 16.09], [5.71, 5.69, 18.08], [3.25, 4.15, 20.22], [4.17, 1.17, 33.73], [3.41, 6.49, 32.18], [4.18, 1.17, 30.38], [3.42, 6.49, 28.72], [4.18, 1.17, 26.96], [3.43, 6.45, 25.27], [4.13, 1.1, 23.61], [3.15, 6.44, 21.97], [5.69, 5.73, 33.73], [4.93, 3.45, 32.18], [5.7, 5.73, 30.38], [4.94, 3.45, 28.72], [5.7, 5.73, 26.96], [4.97, 3.46, 25.27], [5.7, 5.73, 23.26], [4.98, 3.19, 21.98], [1.13, 7.25, 33.73], [0.37, 4.97, 32.18], [1.13, 7.25, 30.38], [0.37, 4.97, 28.72], [1.13, 7.25, 26.96], [0.36, 4.99, 25.27], [1.08, 7.29, 23.61], [0.62, 4.97, 21.98], [2.65, 4.21, 33.73], [1.89, 1.93, 32.18], [2.66, 4.21, 30.38], [1.89, 1.93, 28.72], [2.65, 4.21, 26.96], [1.9, 1.92, 25.33], [2.71, 4.15, 23.61], [1.9, 1.91, 21.66], [7.21, 2.69, 33.73], [6.45, 0.41, 32.18], [7.22, 2.69, 30.38], [6.46, 0.41, 28.72], [7.22, 2.69, 26.96], [6.42, 0.39, 25.27], [7.27, 2.73, 23.62], [6.44, 0.66, 21.97]], "relaxed_positions_A": [[1.9, 1.9, 6.59], [7.6, 7.6, 8.53], [1.9, 1.9, 10.44], [0.0, 0.0, 12.31], [1.9, 1.9, 14.22], [7.59, 0.02, 16.1], [1.9, 1.9, 18.08], [0.53, 7.28, 20.17], [1.9, 5.7, 6.59], [7.6, 3.8, 8.53], [1.9, 5.7, 10.44], [0.0, 3.8, 12.31], [1.9, 5.7, 14.22], [0.02, 3.82, 16.1], [1.9, 5.7, 17.82], [7.28, 3.27, 20.17], [5.7, 1.9, 6.59], [3.8, 7.6, 8.53], [5.7, 1.9, 10.44], [3.8, 0.0, 12.31], [5.7, 1.9, 14.22], [3.78, 7.59, 16.1], [5.7, 1.9, 17.82], [4.13, 0.54, 20.17], [5.7, 5.7, 6.59], [3.8, 3.8, 8.53], [5.7, 5.7, 10.44], [3.8, 3.8, 12.31], [5.7, 5.7, 14.22], [3.81, 3.78, 16.1], [5.7, 5.7, 18.02], [3.27, 4.13, 20.17], [4.17, 1.15, 33.87], [3.41, 6.47, 32.31], [4.18, 1.15, 30.51], [3.42, 6.48, 28.86], [4.18, 1.15, 27.09], [3.42, 6.43, 25.33], [4.13, 1.07, 23.64], [3.12, 6.44, 21.91], [5.69, 5.71, 33.87], [4.93, 3.43, 32.31], [5.7, 5.72, 30.51], [4.94, 3.43, 28.86], [5.7, 5.72, 27.09], [4.98, 3.44, 25.33], [5.7, 5.72, 23.08], [4.97, 3.14, 21.91], [1.13, 7.24, 33.87], [0.37, 4.95, 32.31], [1.14, 7.24, 30.51], [0.37, 4.96, 28.86], [1.14, 7.24, 27.09], [0.37, 5.0, 25.33], [1.05, 7.28, 23.64], [0.67, 4.98, 21.91], [2.65, 4.19, 33.87], [1.89, 1.91, 32.31], [2.66, 4.2, 30.51], [1.9, 1.91, 28.86], [2.66, 4.2, 27.09], [1.9, 1.91, 25.41], [2.74, 4.15, 23.64], [1.9, 1.91, 21.5], [7.21, 2.67, 33.87], [6.45, 0.39, 32.31], [7.22, 2.68, 30.51], [6.46, 0.39, 28.86], [7.22, 2.67, 27.09], [6.41, 0.39, 25.33], [7.27, 2.76, 23.64], [6.43, 0.69, 21.91]], "largest_force_eV_per_A": 0.022}, "run_times": ["structure search with the learned potential PET-MAD and D3 (72 atoms): 84 s on 16 vCPUs (AMD EPYC).", "r²SCAN+rVV10 relaxation of a slab in our DFT code (72 atoms): 613 s on 16 vCPUs (Intel Xeon).", "r²SCAN+rVV10 single point of a slab in our DFT code, 2 runs (72 atoms): 696 to 767 s each on 16 vCPUs (Intel Xeon).", "r²SCAN+rVV10 relaxation of a slab in our DFT code, 3 runs (32 to 40 atoms): 22 to 55 s each on 16 vCPUs (AMD EPYC).", "r²SCAN+rVV10 single point of a slab in our DFT code, 3 runs (32 to 40 atoms): 12 to 48 s each on 16 vCPUs (AMD EPYC).", "r²SCAN+rVV10 relaxation of a slab in our DFT code (72 atoms): 366 s on 16 vCPUs (AMD EPYC)."]}